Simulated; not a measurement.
{"formula": "CHLiO2", "space_group": "C2/c", "property": "band gap under pressure", "method": {"name": "r²SCAN+rVV10, from cells of slightly less and more volume with the shape and atoms relaxed, at 0 K", "program": "dft", "known_error": "In our tests of r²SCAN on nine mostly stiff crystals without moments, the gap's dE/d ln V was on average 1.0 eV from the measured one and its dE/dP 7 meV per GPa, though a soft crystal's error per GPa can be many times that."}, "notes": ["The remaining notes are on the crystal's structure and ground state.", "The gap in r²SCAN+rVV10 is typically 20 to 30% too narrow, by our tests."], "caution": "Some of these results are doubtful; see the notes after them.", "structure": {"cell": {"a": 11.909, "b": 11.904, "c": 13.282, "beta": 99.79}, "sites": [["Li", "8f", 0.0024, 0.1699, 0.0049], ["Li", "8f", 0.0055, 0.4047, 0.9112], ["Li", "8f", 0.0826, 0.024, 0.158], ["Li", "8f", 0.1669, 0.4434, 0.7501], ["H", "8f", 0.0734, 0.2965, 0.1871], ["H", "8f", 0.1657, 0.1795, 0.7665], ["H", "8f", 0.2311, 0.1166, 0.4248], ["H", "8f", 0.2322, 0.3597, 0.0324], ["C", "8f", 0.0516, 0.3616, 0.1274], ["C", "8f", 0.1111, 0.2086, 0.6954], ["C", "8f", 0.1588, 0.0884, 0.3666], ["C", "8f", 0.2514, 0.1076, 0.0417], ["O", "8f", 0.0097, 0.3284, 0.0393], ["O", "8f", 0.0607, 0.0971, 0.3878], ["O", "8f", 0.0685, 0.1343, 0.6331], ["O", "8f", 0.0713, 0.462, 0.1528], ["O", "8f", 0.0962, 0.312, 0.6836], ["O", "8f", 0.1499, 0.1045, 0.0551], ["O", "8f", 0.1635, 0.4233, 0.8949], ["O", "8f", 0.1821, 0.0506, 0.2843]], "relaxed_in": "r²SCAN+rVV10", "starting_structure": "a measured one from the Crystallography Open Database"}, "values": {"gap_slope_with_pressure_meV_per_GPa": -97.0, "gap_slope_with_log_volume_eV": 1.67, "least_direct_gap_slope_with_log_volume_eV": 1.27, "hydrostatic_bulk_modulus_GPa": 17.2}, "ground_state": {"method": "r²SCAN+rVV10", "program": "dft", "energy_above_hull_meV_per_atom": 127, "band_gap_eV": 5.56, "magnetic_order": "none"}, "notes_on_the_results": {"notes": ["With 2% less and more volume (steps of 0.02 in ln V), and the shape and atoms relaxed, the pressure changes by +0.35 and −0.33 GPa, which is a bulk modulus of 17.2 GPa. Each 1% of volume changes a by 0.34%, b by 0.32% and c by 0.35%, and the angles too.", "The r²SCAN+rVV10 gap changes by −35 meV when squeezed and by +32 meV when stretched, so dE/d ln V is 1.67 eV and dE/dP is −97.0 meV per GPa.", "The least direct gap changes by −26 meV when squeezed and by +25 meV when stretched, so its dE/d ln V is 1.27 eV and its dE/dP is −73.8 meV per GPa.", "In this method a strain lowers the structure's energy, so it is mechanically unstable, and these results are for it with its symmetry kept."]}, "run_times": {"this_property": ["r²SCAN+rVV10 relaxation in a fixed cell, 9 runs (80 atoms, 48 k-points): from 49 s (3 steps) to 2.1 min (6 steps) on 16 vCPUs (Intel Xeon), summing to 11 min.", "r²SCAN+rVV10 single point with band energies, 3 runs (80 atoms, 12 k-points, bands at 36 k-points): 25 to 31 s each on 16 vCPUs (Intel Xeon), summing to 86 s.", "Together these used 3.3 vCPU-hours."]}}